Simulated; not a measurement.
{"formula": "ZnZrNb2O8", "space_group": "P2", "property": "point defect", "of": {"defect": "Zr on Zn's site"}, "method": {"name": "HSE06 supercell at one k-point, with the atoms held where r²SCAN left them after a search in PBEsol, and corrected for its size", "program": "VASP 6.6.1, with our DFT code for the band gap and the permittivities, and pydefect 0.10.1 for the correction"}, "notes": ["Charges from +2 to 0 were calculated, in a supercell of 96 atoms whose images lie 11.2 Å apart. There, at one mean-value k-point, away from Γ, VASP relaxed ten defect structures with PBEsol, and then, with r²SCAN, the best at each charge that the defect held. A relaxation stops, often at its first step in the second functional, once it is predicted to gain under 4 meV more in the first or 8 meV in the second, and that gain is counted. One that runs out of steps may have up to 50 meV left. The size correction (after Kumagai and Oba) uses a static permittivity of 22 to 45 by axis.", "Where Zr has a partly filled d or f shell, its levels are less sure, since its structures and spins come from semilocal functionals, and a hybrid too can misplace such a shell.", "Each charge's spin was chosen at a k-point that splits degenerate levels, and in PBEsol unless another came close there, so a higher one may be the true one. Only the nearest neighbours are listed, so longer bonds may be left out.", "In such a compound of Nb, HSE06's gap may be too wide as well as too narrow, and the levels' depths err with it.", "The remaining notes are on the crystal's structure and ground state.", "In a wide-gap oxide of Ti, V, Nb, Ta, Mo or W, the gap in r²SCAN is typically 0 to 15% below the measured edge of absorption, by our tests."], "caution": "Some of these results are doubtful; see the notes after them.", "structure": {"cell": {"a": 4.822, "b": 5.733, "c": 5.06, "beta": 91.12}, "sites": [["Zn", "1a", 0, 0, 0], ["Zr", "1b", 0, 0.3766, 0.5], ["Nb", "1c", 0.5, 0.5244, 0], ["Nb", "1d", 0.5, 0.8899, 0.5], ["O", "2e", 0.233, 0.0843, 0.3406], ["O", "2e", 0.2424, 0.3191, 0.838], ["O", "2e", 0.2771, 0.5901, 0.3168], ["O", "2e", 0.285, 0.8039, 0.8114]], "relaxed_in": "r²SCAN", "starting_structure": "a calculated one from the Materials Project"}, "values": {"host_band_gap_eV": 4.86, "stable_charges": [2, 1, 0], "further_charges_may_be_stable": true, "transition_levels": [{"charges": "+2/+1", "above_valence_band_eV": 4.02, "below_conduction_band_eV": 0.84}, {"charges": "+1/0", "above_valence_band_eV": null, "below_conduction_band_eV": null}]}, "ground_state": {"method": "r²SCAN", "program": "our DFT code", "energy_above_hull_meV_per_atom": 17, "magnetic_order": "none"}, "notes_on_the_results": {"notes": ["VASP then ran HSE06 on two of the defect's structures and on the perfect cell, with the atoms held. Those are the states that were stable in r²SCAN or might become so, with any other spin that lay lowest in PBEsol but that neither of the two could hold, and the hybrid hasn't tested any other charge. The valence-band top is the perfect cell's highest level, moved by r²SCAN's step from its k-point to the true top, and the gap of 4.9 eV is HSE06's by our DFT code.", "As the Fermi level rises through the gap, the defect's charge goes from +2 to +1, then 0. (+2/+1) lies 4.02 eV above the valence-band top and 0.84 eV below the conduction-band bottom. (+1/0) isn't settled: at a charge of 0, a further electron may well be held like the one before it, but this method can't show by how much. It isn't known whether the defect can turn negative.", "Counting from the valence-band top, the study from r²SCAN's energies, in the same gap, has (+2/+1) at 4.02 eV; (+1/0) not settled. That study's energy at a charge of +1 isn't plain r²SCAN's, whose self-interaction tends to spread a carrier. The trapped electron's energy is taken from its orbital, as calculated in the same structure without that carrier.", "At a charge of +2, it has 6 O at 2.02 to 2.23 Å, where Zn had 6 O at 2.03 to 2.33 Å. At a charge of +1, with one unpaired electron and 85% of the atoms' spin on one Nb, it has 6 O at 2.03 to 2.25 Å, where Zn had 6 O at 2.03 to 2.33 Å.", "With self-interaction taken out, the study in r²SCAN traps an electron 0.84 eV from the conduction-band bottom, at a charge of +1. Methods can differ by half an eV or more on such a carrier, even on one structure."], "on_the_method": {"known_error": "This sort of defect wasn't checked systematically, but donors' levels deeper than 0.1 eV were 0.3 eV from measured ones on average, and anion vacancies' 0.5 eV."}}, "run_times": {"this_property": ["Our DFT code, r²SCAN single point (12 atoms, 72 k-points): 16 s on 4 vCPUs (Intel Xeon Platinum 8259CL).", "Our DFT code, HSE06 single point with band energies (12 atoms, 40 k-points, bands at 6 k-points): 50 s on 16 vCPUs (AMD EPYC).", "Our DFT code, r²SCAN single point with band energies (12 atoms, 144 k-points, bands at 4 k-points): 14 s on 4 vCPUs (AMD EPYC).", "Our DFT code, r²SCAN DFPT Γ-point phonons, permittivity and Born charges with their ground state (12 atoms, 72 k-points, further k-points of its own for the field's response): 29 s on 16 vCPUs (AMD EPYC).", "pydefect, finite-size charge corrections, 17 runs: 2 to 5 s each on 4 vCPUs (AMD EPYC), summing to 54 s.", "Its runs, timed or not, include those on the perfect crystal, and the semilocal search for the defect's structures."]}}